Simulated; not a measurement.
{"property": "hyperfine couplings of a paramagnetic defect, as ESR and ENDOR would see them", "host": "β-Ga₂O₃", "formula": "Ga2O3", "defect": "Li on a site of Ga next to Sn on a site of Ga", "symbol": "Li_Ga–Sn_Ga", "charge": 1, "spin_S": "1", "lies_on": "site 1 of Ga's 2 kinds (4 O at a mean 1.84 Å in the crystal) and site 2 of Ga's 2 kinds (6 O at a mean 2.00 Å in the crystal)", "method": "Every coupling is calculated by DFT, and not measured, in the plane-wave PAW program VASP 6.6.1 (a patched build), with the tensors as in Szász, Hornos, Marsman and Gali (Phys. Rev. B 88, 075202). Each is under its method's name: the screened hybrid HSE06; DD-PBE0, an unscreened hybrid with a share of 1/ε∞ = 0.265 of exact exchange (with ε∞ from r²SCAN in our DFT code); the meta-GGA r²SCAN; or the GGA PBEsol. With less exact exchange a trapped carrier tends to spread further. The cell has 170 sites, on r²SCAN's lattice from our DFT code, with the Γ point alone, a cutoff of 435 eV and the PAW files Ga_d_GW, Li_sv_GW, O and Sn_d_GW. The starting structure and the spin came from an earlier search over sites, shapes and spins, in r²SCAN and HSE06 in our DFT code. HSE06 relaxed it at that spin, aiming at forces under 0.05 eV/Å. Each method was then made self-consistent at that one structure and spin, from HSE06's orbitals. The contact term includes VASP's perturbative term for the core's polarisation at O, which VASP finds with a GGA's potential in every method. It leaves out the frozen core's polarisation at Ga and Sn. No zero-field splitting is given, since this method can't give one for spins on heavier atoms or on separate anions. The calculation is scalar-relativistic, with no spin–orbit coupling, and so has no g shift and no orbital term. It has no vibrations either. Nuclear spins, moments and abundances are from EasySpin's table, after Stone (IAEA INDC(NDS)-0658 and 0650).", "lab_check": "For nuclei other than transition-metal guests' own, the method passed its check against 73 measured couplings of 45 centres: HSE06's median error in a coupling's size was 7%, with 65 within 30%. DD-PBE0's was 7%, r²SCAN's 10% and PBEsol's 19%. HSE06's median error in 16 measured quadrupole couplings' sizes was 8%, and 58 of 71 centres had the point group of their source's model. Signs weren't checked, and many of the measured values were read from abstracts or from others' tables. Another 8 measured centres have no finished calculation.", "known_error": "In tests in HSE06 on a few centres, the largest coupling of the atom with the most spin changed by up to 7% in a cell twice as large (5 centres, in SiC, AlN, Si₃N₄ and HfO₂), by up to 3% with a higher cutoff and finer grids (9 centres), and by under 1% when relaxed further (10). In the first two of those tests, weaker couplings changed by up to 11% and 6%. All of those were at the Γ point. For five more centres in smaller cells of InGaZnO₄, In₂O₃ and ZnO, three of them at a mean-value point, the higher cutoff and finer grids changed none by over 4%. In narrower gaps the spin reaches further, and the errors are larger: for Se⁺ in Si, in PBEsol, 512 sites on a mesh changed the nearest Si's coupling by about 20%, and a weaker one by over a factor of two. Each PAW file was tested on a few small radicals or free ions, against all-electron X2C in PySCF in the same functional, with the coupling's operator by our own code. Each isotope below has VASP's error in a for the worst test with s-like spin, and for the worst with pure p or d spin, whose a comes from polarisation alone, where there was such a test. Those errors are percentages of the all-electron HSE06 value, and a positive one lies on the side away from zero. With p or d spin, much of r²SCAN's and PBEsol's difference from HSE06 in a is this error in the core's treatment, so b and the atoms' spins compare the functionals more fairly. The field gradients weren't tested in that way. Quadrupole couplings of B, Zn, Ga, Ge and In may be somewhat off. Searching 61 defects again, with three times the random moves, found a lower state at 7 of their 183 stable charges (4%).", "definitions": "Couplings are for H = S·A·I, with the state's whole spin S, and include the sign of the isotope's magnetic moment. The isotropic part a is the contact term. The axial part b is half of the dipolar principal value of largest size, so an axial tensor has a + 2b along its axis and a − b across it. At g = 2, 28.0 MHz splits a line by 1 mT. Vzz is the electric field gradient's principal value of largest size, and η is |Vxx − Vyy|/|Vzz|. In the methods other than HSE06, b and Vzz are from the principal values whose axes lie nearest to HSE06's. An atom's spin is the net spin, in electrons, of all the space that is nearer to it than to any other atom, so a vacancy's is shared among its neighbours. The parts by angular momentum are those within its PAW sphere, which misses much of a diffuse orbital and can take in some of a neighbour's. Places are in Å from the defect's middle. They and the axes are in the Cartesian frame of the primitive cell below. A small v is a vacancy.", "notes": ["The quadrupole coupling of Li may be somewhat too large. "], "structure_in_HSE06": {"in_words": "One Li lies on a 4-fold site of Ga, with 4 O at 1.83 to 1.93 Å. One Sn lies on a 6-fold site of Ga, with 6 O at 2.01 to 2.12 Å. Those two atoms are 3.18 Å apart.", "atoms_as_element_x_y_z_spin": ["Li 1.56 0.00 -0.32 -0.01", "Sn -1.56 0.00 0.32 0.00", "O 1.17 0.00 -2.11 0.03", "O 0.29 0.00 1.09 0.00", "O 2.65 -1.54 0.08 0.83", "O 2.65 1.54 0.09 0.83", "O -1.25 1.59 -0.88 0.00", "O -1.25 -1.59 -0.89 0.00", "O -3.55 0.00 -0.04 0.00", "O -1.78 -1.56 1.74 0.00", "O -1.78 1.56 1.74 0.00"]}, "spin_on_all_atoms_by_element": {"HSE06": {"Ga": -0.04, "Li": -0.01, "O": 2.05, "Sn": 0.0}, "DD-PBE0": {"Ga": -0.04, "Li": -0.01, "O": 2.05, "Sn": 0.0}, "r²SCAN": {"Ga": -0.04, "Li": -0.01, "O": 2.05, "Sn": 0.0}, "PBEsol": {"Ga": -0.03, "Li": -0.01, "O": 2.04, "Sn": 0.0}}, "isotopes": {"⁷Li": {"I": "3/2", "γ/2π_MHz/T": 16.548, "Q_barn": -0.04, "natural_abundance_percent": 92.41, "tests_on_radicals": {"with s-like spin": {"all_electron_a_in_HSE06_MHz": 385, "VASP's_error_percent": {"HSE06": -5, "r²SCAN": -7, "PBEsol": -4}}}}, "¹¹⁹Sn": {"I": "1/2", "γ/2π_MHz/T": -15.966, "natural_abundance_percent": 8.59, "tests_on_radicals": {"with s-like spin": {"all_electron_a_in_HSE06_MHz": -4108, "VASP's_error_percent": {"HSE06": -2, "r²SCAN": -3, "PBEsol": 4}}, "with pure p spin": {"all_electron_a_in_HSE06_MHz": -1134, "VASP's_error_percent": {"HSE06": -9, "r²SCAN": -22, "PBEsol": 8}}, "VASP's_error_in_b_in_HSE06_percent": 0}}, "¹⁷O": {"I": "5/2", "γ/2π_MHz/T": -5.774, "Q_barn": -0.0256, "natural_abundance_percent": 0.038, "tests_on_radicals": {"with s-like spin": {"all_electron_a_in_HSE06_MHz": -275, "VASP's_error_percent": {"HSE06": 3, "r²SCAN": 15, "PBEsol": 6}}, "with pure p spin": {"all_electron_a_in_HSE06_MHz": -58.8, "VASP's_error_percent": {"HSE06": 5, "r²SCAN": 69, "PBEsol": 19}}, "VASP's_error_in_b_in_HSE06_percent": 2}}, "⁶⁹Ga": {"I": "3/2", "γ/2π_MHz/T": 10.248, "Q_barn": 0.171, "natural_abundance_percent": 60.108, "tests_on_radicals": {"with s-like spin": {"all_electron_a_in_HSE06_MHz": 1783, "VASP's_error_percent": {"HSE06": -1, "r²SCAN": -3, "PBEsol": 0}}, "with pure p spin": {"all_electron_a_in_HSE06_MHz": -310, "VASP's_error_percent": {"HSE06": 22, "r²SCAN": 31, "PBEsol": 5}}, "VASP's_error_in_b_in_HSE06_percent": -2}}}, "about_the_shells": "No symmetry was imposed on the runs. The approximate point group has those of the crystal's operations that keep the nearby atoms within 0.07 Å (0.2 Å in a flexible network, if its bonds match), and the main spins and their couplings within 15%, in HSE06 or on a mesh if one was run. Spins and tensors are averaged over it, since the supercell and its k-point often have less symmetry than the defect. Where they split like nuclei by more than that, the group found is too low. A shell is the nuclei of one element that lie about as far from the defect's middle and whose principal values match within about 5% of the largest, by symmetry or by chance. Its values are their mean, and its place, neighbours and axis are those of one of them. Only the defect's own atoms, those with the most spin and the most strongly coupled are given, and none that lies nearly as close to the defect's image in the next cell. The values are for one frozen structure, whose spin can be gathered on fewer atoms than ESR finds. A real centre that hops or tunnels between like distortions shows their average, and one on another of the host's sites may differ.", "approximate_point_group": "Cs", "shells": [{"nucleus": "⁷Li", "count": 1, "role": "the defect's own", "place_Å": "1.56 0.00 -0.32", "from_the_nearest_atom_with_the_most_spin_Å": 1.93, "neighbours": "4 O at 1.83 to 1.93 Å", "spin_on_each_atom": {"HSE06": -0.007, "DD-PBE0": -0.007, "r²SCAN": -0.009, "PBEsol": -0.006}, "spin_in_its_sphere_in_HSE06": {"s": -0.001, "p": -0.002}, "isotropic_a_MHz": {"HSE06": -3.47, "DD-PBE0": -3.52, "PBEsol": -2.52}, "axial_b_MHz": {"HSE06": -1.26, "DD-PBE0": -1.28, "r²SCAN": -1.05, "PBEsol": -0.8}, "principal_values_in_HSE06_MHz": [-5.99, -3.45, -0.98], "quadrupole_coupling_eQVzz/h_MHz": {"HSE06": 0.25, "DD-PBE0": 0.26, "r²SCAN": 0.22, "PBEsol": 0.18}, "η_in_HSE06": 0.37}, {"nucleus": "¹¹⁹Sn", "count": 1, "role": "the defect's own", "place_Å": "-1.56 0.00 0.32", "from_the_nearest_atom_with_the_most_spin_Å": 4.49, "neighbours": "6 O at 2.01 to 2.12 Å", "spin_on_each_atom": {"HSE06": 0.0, "DD-PBE0": 0.0, "r²SCAN": 0.0, "PBEsol": 0.0}, "isotropic_a_MHz": {"HSE06": 4.07, "DD-PBE0": 3.9, "r²SCAN": 5.73, "PBEsol": 5.25}, "axial_b_MHz": {"HSE06": -0.18, "DD-PBE0": -0.18, "r²SCAN": -0.15, "PBEsol": -0.14}, "principal_values_in_HSE06_MHz": [4.28, 4.2, 3.71], "axis_of_b_in_HSE06": "0.99 0.00 -0.12"}, {"nucleus": "¹⁷O", "count": 2, "role": "the one with the most spin in HSE06", "place_Å": "2.65 -1.54 0.08", "neighbours": "2 Ga at 1.89 to 2.01 Å and 1 Li at 1.93 Å", "spin_on_each_atom": {"HSE06": 0.834, "DD-PBE0": 0.844, "r²SCAN": 0.75, "PBEsol": 0.624}, "spin_in_its_sphere_in_HSE06": {"s": 0.013, "p": 0.675}, "isotropic_a_MHz": {"HSE06": -29.4, "DD-PBE0": -30.0, "r²SCAN": -50.5, "PBEsol": -15.4}, "core's_part_of_a_in_HSE06_MHz": 54.3, "axial_b_MHz": {"HSE06": -63.6, "DD-PBE0": -64.3, "r²SCAN": -57.9, "PBEsol": -47.2}, "principal_values_in_HSE06_MHz": [-156, 34.8, 33.6], "axis_of_b_in_HSE06": "-0.23 -0.03 0.97", "quadrupole_coupling_eQVzz/h_MHz": {"HSE06": -12.6, "DD-PBE0": -12.8, "r²SCAN": -10.8, "PBEsol": -7.76}, "η_in_HSE06": 0.52}, {"nucleus": "⁶⁹Ga", "count": 2, "place_Å": "1.61 -3.07 -0.31", "from_the_nearest_atom_with_the_most_spin_Å": 1.89, "neighbours": "4 O at 1.81 to 1.89 Å", "spin_on_each_atom": {"HSE06": -0.006, "DD-PBE0": -0.006, "r²SCAN": -0.007, "PBEsol": -0.004}, "spin_in_its_sphere_in_HSE06": {"s": -0.005, "p": -0.01, "d": 0.005}, "isotropic_a_MHz": {"HSE06": -40.4, "DD-PBE0": -40.2, "r²SCAN": -41.1, "PBEsol": -36.1}, "axial_b_MHz": {"HSE06": 0.62, "DD-PBE0": 0.63, "r²SCAN": 0.68, "PBEsol": 0.7}, "principal_values_in_HSE06_MHz": [-41.5, -40.6, -39.2], "axis_of_b_in_HSE06": "-0.28 -0.05 0.96", "quadrupole_coupling_eQVzz/h_MHz": {"HSE06": 23.7, "DD-PBE0": 24.0, "r²SCAN": 20.6, "PBEsol": 17.4}, "η_in_HSE06": 0.98}, {"nucleus": "¹⁷O", "count": 2, "place_Å": "2.13 1.53 2.54", "from_the_nearest_atom_with_the_most_spin_Å": 2.51, "neighbours": "3 Ga at 1.85 to 1.96 Å", "spin_on_each_atom": {"HSE06": 0.114, "DD-PBE0": 0.108, "r²SCAN": 0.143, "PBEsol": 0.173}, "spin_in_its_sphere_in_HSE06": {"s": 0.004, "p": 0.102}, "isotropic_a_MHz": {"HSE06": -15.2, "DD-PBE0": -15.2, "r²SCAN": -18.0, "PBEsol": -11.8}, "core's_part_of_a_in_HSE06_MHz": 8.54, "axial_b_MHz": {"HSE06": -10.2, "DD-PBE0": -9.76, "r²SCAN": -12.4, "PBEsol": -14.0}, "principal_values_in_HSE06_MHz": [-35.5, -5.09, -4.97], "axis_of_b_in_HSE06": "-0.22 -0.01 0.98", "quadrupole_coupling_eQVzz/h_MHz": {"HSE06": 3.78, "DD-PBE0": 3.88, "r²SCAN": 3.14, "PBEsol": 2.75}, "η_in_HSE06": 0.05}, {"nucleus": "⁶⁹Ga", "count": 2, "place_Å": "4.65 -1.52 0.33", "from_the_nearest_atom_with_the_most_spin_Å": 2.01, "neighbours": "6 O at 1.93 to 2.07 Å", "spin_on_each_atom": {"HSE06": -0.006, "DD-PBE0": -0.006, "r²SCAN": -0.007, "PBEsol": -0.005}, "spin_in_its_sphere_in_HSE06": {"s": -0.004, "p": -0.007}, "isotropic_a_MHz": {"HSE06": -29.0, "DD-PBE0": -28.7, "r²SCAN": -29.7, "PBEsol": -28.5}, "axial_b_MHz": {"HSE06": -0.3, "DD-PBE0": -0.3, "r²SCAN": -0.35, "PBEsol": -0.31}, "principal_values_in_HSE06_MHz": [-29.6, -28.8, -28.5], "axis_of_b_in_HSE06": "0.89 0.34 -0.29", "quadrupole_coupling_eQVzz/h_MHz": {"HSE06": 10.9, "DD-PBE0": 11.0, "r²SCAN": 10.6, "PBEsol": 10.9}, "η_in_HSE06": 0.89}, {"nucleus": "⁶⁹Ga", "count": 1, "place_Å": "3.08 0.00 2.97", "from_the_nearest_atom_with_the_most_spin_Å": 3.3, "neighbours": "4 O at 1.82 to 1.86 Å", "spin_on_each_atom": {"HSE06": -0.003, "DD-PBE0": -0.003, "r²SCAN": -0.003, "PBEsol": -0.002}, "spin_in_its_sphere_in_HSE06": {"s": -0.002, "p": -0.003, "d": 0.001}, "isotropic_a_MHz": {"HSE06": -14.8, "DD-PBE0": -14.3, "r²SCAN": -20.2, "PBEsol": -19.9}, "axial_b_MHz": {"HSE06": 0.39, "DD-PBE0": 0.39, "r²SCAN": 0.53, "PBEsol": 0.58}, "principal_values_in_HSE06_MHz": [-15.2, -15.2, -14.0], "axis_of_b_in_HSE06": "-0.11 0.00 0.99", "quadrupole_coupling_eQVzz/h_MHz": {"HSE06": -18.6, "DD-PBE0": -18.7, "r²SCAN": -18.2, "PBEsol": -18.2}, "η_in_HSE06": 0.75}, {"nucleus": "⁶⁹Ga", "count": 2, "place_Å": "3.07 3.05 3.00", "from_the_nearest_atom_with_the_most_spin_Å": 3.31, "neighbours": "4 O at 1.82 to 1.86 Å", "spin_on_each_atom": {"HSE06": -0.002, "DD-PBE0": -0.002, "r²SCAN": -0.002, "PBEsol": -0.001}, "spin_in_its_sphere_in_HSE06": {"s": -0.001, "p": -0.001}, "isotropic_a_MHz": {"HSE06": -7.06, "DD-PBE0": -6.79, "r²SCAN": -9.76, "PBEsol": -9.8}, "axial_b_MHz": {"HSE06": 0.27, "DD-PBE0": 0.27, "r²SCAN": 0.32, "PBEsol": 0.35}, "principal_values_in_HSE06_MHz": [-7.37, -7.3, -6.52], "axis_of_b_in_HSE06": "-0.07 0.40 0.91", "quadrupole_coupling_eQVzz/h_MHz": {"HSE06": 17.5, "DD-PBE0": 17.6, "r²SCAN": 17.2, "PBEsol": 17.3}, "η_in_HSE06": 0.97}], "agreement_between_methods": {"about": "Each is against HSE06. The overlap is 1 − Σ|s − s′|/Σ(|s| + |s′|) over all atoms, and is 1 where their spins are the same. The counts and the mean are over the shells above that have a principal value of 5 MHz or more in HSE06, and the mean is of the changes' sizes, in the principal value whose axis lies nearest to that of HSE06's largest. DD-PBE0 has nearly HSE06's share of exact exchange in this host, so their agreement is little test.", "DD-PBE0": {"overlap_of_the_atoms'_spins": 0.99, "shells_with_the_same_sign_of_a": "7 of 7", "same_strongest_shell": true, "mean_change_in_the_largest_principal_value_percent": 2}, "r²SCAN": {"overlap_of_the_atoms'_spins": 0.92, "shells_with_the_same_sign_of_a": "6 of 6", "same_strongest_shell": true, "mean_change_in_the_largest_principal_value_percent": 17}, "PBEsol": {"overlap_of_the_atoms'_spins": 0.8, "shells_with_the_same_sign_of_a": "7 of 7", "same_strongest_shell": true, "mean_change_in_the_largest_principal_value_percent": 23}}, "host_crystal": {"space_group": "C2/m", "primitive_cell_Å": ["0.0000 3.0398 0.0000", "-1.3888 0.0000 5.6410", "6.1283 -1.5199 0.0022"], "supercell_matrix": [[-2, -2, -1], [-4, 1, 0], [1, -1, -2]], "nearest_image_Å": 12.6}, "run_times": ["a rough start in PBEsol or PBEsol+U, an HSE06 relaxation, and the couplings in HSE06 and then in the three other methods, in VASP (170 atoms): 9,166 s on 32 vCPUs (AMD EPYC)."]}